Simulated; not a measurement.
{"formula": "MgAu7", "space_group": "Fm-3m", "property": "Bader charges", "method": {"name": "r²SCAN, with Bader's analysis of the density", "program": "our DFT code", "known_error": "In our tests on over 100 crystals, our DFT code's and VASP's mean charges of an element differed by 0.01 e in the median, and by about 0.3 e at most, in perchlorates, where our DFT code's match a calculation with all the electrons."}, "notes": ["Sites are numbered by element in the order of the structure's list, and are given only where an element's atoms differ by 0.05 e or more.", "A Bader charge is not an oxidation state: in a salt it's usually smaller, and in an alloy it also counts how the atoms share the space.", "Our own script averages the atoms' charges, and gives any maximum of the density on a bond between two like atoms of a non-metal or metalloid to those atoms.", "Electrons between the atoms, as in an electride, count as an atom's unless the density has a maximum there.", "The values leave out spin–orbit coupling."], "caution": "The crystal's structure or ground state is in some doubt; see the notes after the results.", "values": {"mean_charges_e": {"Mg": 1.63, "Au": -0.23}, "charges_of_unlike_sites_e": {"Au1": 0.01, "Au2": -0.27}, "mean_basin_volumes_Å3": {"Mg": 5.8, "Au": 19.1}}, "structure": {"cell": {"a": 8.235}, "sites": [["Mg", "4a", 0, 0, 0], ["Au", "4b", 0.5, 0.5, 0.5], ["Au", "24d", 0, 0.25, 0.25]], "relaxed_in": "r²SCAN", "starting_structure": "a calculated one from the Alexandria database"}, "ground_state": {"method": "r²SCAN", "program": "our DFT code", "energy_above_hull_meV_per_atom": 31, "magnetic_order": "none"}, "notes_on_the_results": {"notes": ["The remaining notes are on the crystal's structure and ground state.", "Another structure of this formula, one built by analogy with a form of MnAu₇, in space group I4/mmm, lies 28 meV per atom below the crystal."]}, "run_times": {"this_property": ["Our DFT code, r²SCAN single point with Bader charges (8 atoms, 9×9×9 k-mesh): 11 s on 4 vCPUs (AMD EPYC)."]}}